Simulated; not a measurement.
{"material": "TiPt₈ on Ga₂AsP(001)", "family": "metallic compounds on III–V and II–VI semiconductors", "design": {"semiconductor": "Ga2AsP", "face": "(001)", "contact": "TiPt8"}, "name": "TiPt₈ on Ga₂AsP(001)", "semiconductor": "Ga2AsP", "semiconductor_face": "(001)", "contact": "TiPt8", "contact_structure": "relaxed from COD 1522696", "contact_space_group": "I4/mmm", "spin": "none, so any magnetic order is left out", "terminating_element": null, "segregated_element": null, "method": "Periodic cells of alternating semiconductor and contact, each with two interfaces and its own orientation of the contact, which takes the strain. The learned potential PET-MAD chose each cell's endings and arrangement. Our DFT code then relaxed all but the semiconductor's middle in r²SCAN (PAW, 480 eV). A barrier joins r²SCAN's Fermi level to the bulk's HSE06 band edges through the electrostatic potential in that middle, with spin–orbit coupling in the valence edge. It and the interface energy are means of the cell's two interfaces. The interface energy is against the bulk semiconductor and the strained contact, whose strain energy is the learned potential's, at the chemical potentials given, which are in the middle of any range that is left free, and against the pure element for any added atoms. That with no reservoir has each cell at the potentials that favour it least, of those that the two crystals allow with the difference between the two mixed elements held as given. A relaxation has settled once its forces are under 0.12 eV/Å and the next step promises under 0.03 eV, or once they are under 0.35 eV/Å and two steps have gained under 0.03 eV.", "check_against_measurements": {"summary": "This method failed its comparison with measurements on such contacts. Against 47 published barriers of cleanly laid contacts on III–V crystals, nearly all pure metals and two on an antimony-covered face, it was 0.30 eV off (root mean square), and 0.19 eV too low on average. The difference between two contacts on one crystal was 0.22 eV off, which is worse than the 0.17 eV of predicting none, though the difference between two semiconductors under one metal did beat that. These compounds, the ordered alloys and interface energies are unchecked. So these values are this method's, and aren't known to be a real contact's.", "properties": {}}, "notes": ["arsenic's chemical potential is against its layers as r²SCAN relaxed them, which lie much further apart than in grey arsenic", "every interface is clean and at 0 K; the search lets the outer 3 to 4 Å of each crystal mix, which for a reactive metal can take up most or all of the contact, as that may be only 11 Å thick", "the search is short and can miss the lowest arrangement, and the barriers have no image lowering or band bending", "the k-mesh is shifted to leave out the zone's centre, so states at a band's very edge aren't sampled; a negative barrier means that the Fermi level lies in the band, and its size is rough", "VASP supplied the band edges' small steps from the k-mesh to the true extrema, and the spin–orbit shift", "the two mixed elements' chemical potentials differ as the energies of formation of GaAs and GaP do, or as nearly as the contact allows", "Ga₂AsP is an ordered crystal, which stands for the alloy with equal parts"], "caution": "Some of these results are doubtful; see the notes after them.", "electron_barrier_eV": 1.19, "hole_barrier_eV": 0.62, "hse06_band_gap_eV": 1.81, "interface_energy_J_per_m2": 0.32, "interface_energy_with_no_reservoir_J_per_m2": 0.67, "values_are": "means over the cells", "cells_without_a_result": 0, "barrier_standard_error_eV": 0.17, "barrier_standard_error_is": "from the difference between a cell's two interfaces", "chemical_potentials_against_the_elements_eV": {"Ga": -0.44, "As": -0.44, "P": -0.59, "Ti": -2.2, "Pt": -0.28}, "cells": [{"contact_face": "(110)", "contact_strains_percent": [0.5, -0.2], "area_angstrom2": 92.7, "formula": "As30Ga61P24Pt96Ti13", "electron_barrier_eV": 1.19, "hole_barrier_eV": 0.61, "interface_energy_J_per_m2": 0.32, "rough_electron_barriers_at_the_semiconductors_upper_and_lower_faces_from_the_field_in_its_middle_eV": [1.34, 1.05], "k_mesh": [4, 2, 1], "largest_force_eV_per_angstrom": 0.044, "relaxation_settled": true, "thickest_mixed_layer_angstrom": 0.3, "contact_atoms": 109, "contact_atoms_over_3.6_angstrom_from_the_semiconductors": 83, "structure_from_the_learned_potential": {"lattice_angstrom": [[7.861, 0.0, 0.0], [0.0, 11.792, 0.0], [-1.98, -2.027, 44.773]], "species": ["Ti", "Ti", "Pt", "Pt", "Pt", "Pt", "Pt", "Ti", "Pt", "Pt", "Pt", "Ti", "Pt", "Pt", "Pt", "Pt", "Pt", "Pt", "Pt", "Pt", "Pt", "Pt", "Pt", "Pt", "Ga", "Ga", "Ga", "Ga", "Ga", "Ga", "Ga", "Ti", "As", "As", "As", "As", "As", "As", "Ga", "Ga", "Ga", "Ga", "Ga", "Ga", "P", "P", "P", "P", "P", "P", "Ga", "Ga", "Ga", "Ga", "Ga", "Ga", "As", "As", "As", "As", "As", "As", "Ga", "Ga", "Ga", "Ga", "Ga", "Ga", "P", "P", "P", "P", "P", "P", "Ga", "Ga", "Ga", "Ga", "Ga", "Ga", "As", "As", "As", "As", "As", "As", "Ga", "Ga", "Ga", "Ga", "Ga", "Ga", "P", "P", "P", "P", "P", "P", "Ga", "Ga", "Ga", "Ga", "Ga", "Ga", "As", "As", "As", "As", "As", "As", "Ga", "Ga", "Ga", "Ga", "Ga", "Ga", "P", "P", "P", "P", "P", "P", "Ga", "Ga", "Ga", "Ga", "Ga", "Ga", "As", "As", "As", "As", "As", "As", "Ga", "Ga", "Ga", "Ga", "Ga", "Ga", "Pt", "Pt", "Pt", "Pt", "Pt", "Pt", "Pt", "Pt", "Pt", "Pt", "Pt", "Pt", "Ti", "Ti", "Pt", "Pt", "Pt", "Pt", "Pt", "Pt", "Pt", "Pt", "Ti", "Ti", "Pt", "Pt", "Pt", "Pt", "Pt", "Pt", "Pt", "Pt", "Pt", "Pt", "Pt", "Pt", "Pt", "Pt", "Pt", "Pt", "Pt", "Pt", "Pt", "Pt", "Pt", "Pt", "Pt", "Pt", "Ti", "Ti", "Ti", "Ti", "Pt", "Pt", "Pt", "Pt", "Pt", "Pt", "Pt", "Pt", "Pt", "Pt", "Pt", "Pt", "Pt", "Pt", "Pt", "Pt", "Pt", "Pt", "Pt", "Pt", "Pt", "Pt", "Pt", "Pt", "Pt", "Pt", "Pt", "Pt", "Pt", "Pt", "Pt", "Pt"], "cartesian_positions_angstrom": [[3.938, 3.995, -15.264], [0.002, 3.995, -15.265], [1.971, 5.86, -15.246], [3.939, 0.027, -15.233], [0.006, 0.027, -15.233], [5.902, 5.866, -15.213], [1.971, 2.144, -15.224], [1.971, 9.935, -15.203], [5.901, 2.145, -15.215], [3.929, 7.986, -15.169], [0.014, 7.987, -15.169], [5.902, 9.915, -15.178], [3.929, 2.017, -13.33], [0.014, 2.016, -13.33], [3.895, 5.93, -13.286], [0.048, 5.931, -13.286], [0.016, 9.931, -13.29], [3.923, 9.931, -13.29], [5.9, 0.106, -13.17], [1.97, 0.103, -13.171], [5.902, 7.941, -13.067], [1.971, 7.89, -13.051], [1.97, 3.96, -13.049], [5.902, 3.926, -13.033], [5.899, 5.938, -11.638], [3.938, 0.024, -11.497], [0.002, 0.024, -11.498], [3.93, 8.147, -11.453], [0.015, 8.146, -11.452], [0.024, 3.703, -11.436], [3.919, 3.705, -11.436], [1.969, 5.921, -11.402], [0.007, 5.903, -9.755], [3.927, 5.906, -9.753], [3.933, 1.885, -9.795], [-0.005, 1.884, -9.795], [-0.006, 9.925, -9.785], [3.936, 9.925, -9.785], [1.965, 1.92, -8.357], [1.966, 9.859, -8.356], [5.895, 1.916, -8.358], [5.896, 9.866, -8.353], [1.966, 5.896, -8.188], [5.898, 5.898, -8.202], [5.895, -0.003, -6.949], [5.896, 3.887, -6.975], [5.896, 7.901, -6.968], [1.965, 11.787, -6.954], [1.965, 3.883, -6.965], [1.965, 7.901, -6.959], [0.0, 0.0, -5.61], [0.0, 3.931, -5.61], [0.0, 7.862, -5.61], [3.93, 11.792, -5.61], [3.93, 3.931, -5.61], [3.93, 7.862, -5.61], [0.0, 1.965, -4.171], [0.0, 5.896, -4.171], [0.0, 9.827, -4.171], [3.93, 1.965, -4.171], [3.93, 5.896, -4.171], [3.93, 9.827, -4.171], [5.896, 1.965, -2.731], [5.896, 5.896, -2.731], [5.896, 9.827, -2.731], [1.965, 1.965, -2.731], [1.965, 5.896, -2.731], [1.965, 9.827, -2.731], [5.896, 0.0, -1.39], [5.896, 3.931, -1.39], [5.896, 7.862, -1.39], [1.965, 11.792, -1.39], [1.965, 3.931, -1.39], [1.965, 7.862, -1.39], [0.0, 0.0, -0.048], [0.0, 3.931, -0.048], [0.0, 7.862, -0.048], [3.93, 11.792, -0.048], [3.93, 3.931, -0.048], [3.93, 7.862, -0.048], [0.0, 1.965, 1.39], [0.0, 5.896, 1.39], [0.0, 9.827, 1.39], [3.93, 1.965, 1.39], [3.93, 5.896, 1.39], [3.93, 9.827, 1.39], [5.896, 1.965, 2.83], [5.896, 5.896, 2.83], [5.896, 9.827, 2.83], [1.965, 1.965, 2.83], [1.965, 5.896, 2.83], [1.965, 9.827, 2.83], [5.896, 0.0, 4.172], [5.896, 3.931, 4.172], [5.896, 7.862, 4.172], [1.965, 11.792, 4.172], [1.965, 3.931, 4.172], [1.965, 7.862, 4.172], [0.0, 0.0, 5.513], [0.0, 3.931, 5.513], [0.0, 7.862, 5.513], [3.93, 11.792, 5.513], [3.93, 3.931, 5.513], [3.93, 7.862, 5.513], [-0.001, 1.965, 6.947], [-0.001, 5.895, 6.949], [-0.001, 9.826, 6.949], [3.929, 1.965, 6.947], [3.929, 5.895, 6.949], [3.929, 9.826, 6.949], [1.964, 1.966, 8.387], [5.895, 1.966, 8.387], [1.964, 5.897, 8.391], [1.964, 9.828, 8.392], [5.895, 5.897, 8.391], [5.895, 9.828, 8.392], [1.964, 3.928, 9.733], [5.894, 3.928, 9.733], [5.895, 11.795, 9.734], [1.964, 0.002, 9.734], [1.964, 7.862, 9.736], [5.894, 7.862, 9.736], [-0.001, 3.924, 11.086], [3.93, 0.01, 11.086], [3.93, 3.924, 11.086], [-0.0, 0.01, 11.088], [3.93, 7.861, 11.092], [-0.001, 7.862, 11.092], [3.926, 9.838, 12.531], [7.855, 5.885, 12.532], [3.924, 5.885, 12.533], [7.856, 9.837, 12.532], [3.925, 1.966, 12.541], [7.856, 1.966, 12.543], [1.96, 9.818, 14.057], [5.888, 9.818, 14.057], [5.889, 5.918, 14.057], [1.958, 5.918, 14.057], [5.888, 1.971, 14.062], [1.959, 1.971, 14.062], [5.888, 7.869, 15.694], [1.957, 7.869, 15.694], [5.888, 0.019, 15.726], [1.958, 0.019, 15.726], [5.889, 3.928, 15.728], [1.958, 3.928, 15.728], [7.853, 1.974, 15.774], [7.854, 9.864, 15.77], [3.923, 1.974, 15.776], [3.923, 5.875, 15.773], [3.924, 9.864, 15.771], [7.854, 5.875, 15.774], [7.853, 7.868, 17.656], [3.922, 7.867, 17.657], [7.853, 0.078, 17.725], [5.889, 9.766, 17.715], [1.958, 9.766, 17.715], [1.957, 5.972, 17.716], [5.887, 5.972, 17.716], [3.922, 0.077, 17.725], [7.852, 3.868, 17.727], [3.922, 3.868, 17.728], [1.957, 1.971, 17.751], [5.888, 1.971, 17.751], [3.922, 1.972, 19.645], [7.852, 1.972, 19.645], [5.887, 7.869, 19.63], [1.957, 7.869, 19.63], [5.888, 0.035, 19.678], [1.957, 0.035, 19.678], [7.853, 5.932, 19.654], [3.922, 5.932, 19.655], [5.887, 3.908, 19.679], [1.957, 3.908, 19.679], [7.853, 9.805, 19.655], [3.922, 9.805, 19.655], [5.888, 9.806, 21.686], [1.957, 9.806, 21.686], [7.852, 3.921, 21.692], [3.922, 3.921, 21.693], [5.887, 5.932, 21.687], [1.957, 5.932, 21.687], [7.852, 0.025, 21.694], [3.922, 0.025, 21.694], [5.887, 1.973, 21.728], [1.956, 1.973, 21.728], [7.852, 7.869, 21.712], [3.922, 7.868, 21.712], [7.852, 1.972, 23.631], [3.922, 1.972, 23.632], [1.956, 7.866, 23.634], [5.887, 7.865, 23.634], [5.886, 0.058, 23.634], [1.956, 0.058, 23.634], [7.852, 5.964, 23.64], [3.921, 5.963, 23.641], [5.886, 3.888, 23.635], [1.957, 3.888, 23.635], [7.852, 9.772, 23.64], [3.922, 9.772, 23.64], [5.885, 1.976, 25.542], [1.958, 1.976, 25.542], [7.852, 7.864, 25.564], [3.921, 7.864, 25.566], [7.852, 0.027, 25.577], [3.922, 0.028, 25.578], [1.957, 5.932, 25.592], [5.886, 5.932, 25.592], [7.852, 3.922, 25.579], [3.921, 3.924, 25.585], [1.957, 9.802, 25.586], [5.886, 9.802, 25.586], [7.853, 9.802, 27.597], [3.922, 9.805, 27.6], [1.957, 3.924, 27.607], [5.887, 3.924, 27.607], [7.852, 5.936, 27.628], [3.922, 5.931, 27.64], [1.958, 0.033, 27.602], [5.886, 0.033, 27.602], [7.851, 1.972, 27.606], [3.921, 1.98, 27.618], [1.96, 7.86, 27.664], [5.883, 7.86, 27.664]]}, "structure_relaxed_in_r2scan": {"lattice_angstrom": [[7.861, 0.0, 0.0], [0.0, 11.792, 0.0], [-1.979, -2.042, 44.739]], "species": ["Ti", "Ti", "Pt", "Pt", "Pt", "Pt", "Pt", "Ti", "Pt", "Pt", "Pt", "Ti", "Pt", "Pt", "Pt", "Pt", "Pt", "Pt", "Pt", "Pt", "Pt", "Pt", "Pt", "Pt", "Ga", "Ga", "Ga", "Ga", "Ga", "Ga", "Ga", "Ti", "As", "As", "As", "As", "As", "As", "Ga", "Ga", "Ga", "Ga", "Ga", "Ga", "P", "P", "P", "P", "P", "P", "Ga", "Ga", "Ga", "Ga", "Ga", "Ga", "As", "As", "As", "As", "As", "As", "Ga", "Ga", "Ga", "Ga", "Ga", "Ga", "P", "P", "P", "P", "P", "P", "Ga", "Ga", "Ga", "Ga", "Ga", "Ga", "As", "As", "As", "As", "As", "As", "Ga", "Ga", "Ga", "Ga", "Ga", "Ga", "P", "P", "P", "P", "P", "P", "Ga", "Ga", "Ga", "Ga", "Ga", "Ga", "As", "As", "As", "As", "As", "As", "Ga", "Ga", "Ga", "Ga", "Ga", "Ga", "P", "P", "P", "P", "P", "P", "Ga", "Ga", "Ga", "Ga", "Ga", "Ga", "As", "As", "As", "As", "As", "As", "Ga", "Ga", "Ga", "Ga", "Ga", "Ga", "Pt", "Pt", "Pt", "Pt", "Pt", "Pt", "Pt", "Pt", "Pt", "Pt", "Pt", "Pt", "Ti", "Ti", "Pt", "Pt", "Pt", "Pt", "Pt", "Pt", "Pt", "Pt", "Ti", "Ti", "Pt", "Pt", "Pt", "Pt", "Pt", "Pt", "Pt", "Pt", "Pt", "Pt", "Pt", "Pt", "Pt", "Pt", "Pt", "Pt", "Pt", "Pt", "Pt", "Pt", "Pt", "Pt", "Pt", "Pt", "Ti", "Ti", "Ti", "Ti", "Pt", "Pt", "Pt", "Pt", "Pt", "Pt", "Pt", "Pt", "Pt", "Pt", "Pt", "Pt", "Pt", "Pt", "Pt", "Pt", "Pt", "Pt", "Pt", "Pt", "Pt", "Pt", "Pt", "Pt", "Pt", "Pt", "Pt", "Pt", "Pt", "Pt", "Pt", "Pt"], "cartesian_positions_angstrom": [[3.933, 4.01, -15.285], [0.008, 4.01, -15.285], [1.971, 5.867, -15.256], [3.937, 0.053, -15.221], [0.004, 0.053, -15.221], [5.901, 5.879, -15.217], [1.971, 2.161, -15.225], [1.971, 9.956, -15.19], [5.901, 2.167, -15.212], [3.926, 8.005, -15.181], [0.015, 8.005, -15.181], [5.901, 9.94, -15.168], [3.932, 2.044, -13.36], [0.01, 2.044, -13.361], [3.885, 5.951, -13.328], [0.057, 5.951, -13.328], [0.018, 9.946, -13.306], [3.923, 9.946, -13.306], [5.901, 0.13, -13.174], [1.971, 0.134, -13.174], [5.901, 7.97, -13.088], [1.971, 7.934, -13.061], [1.971, 3.96, -13.035], [5.901, 3.944, -13.041], [5.901, 5.964, -11.702], [3.94, 0.0, -11.497], [0.0, 0.0, -11.497], [3.925, 8.186, -11.456], [0.016, 8.187, -11.456], [0.02, 3.683, -11.413], [3.921, 3.683, -11.412], [1.969, 5.93, -11.448], [0.038, 5.895, -9.759], [3.899, 5.895, -9.758], [3.937, 1.871, -9.787], [-0.002, 1.871, -9.787], [-0.004, 9.919, -9.755], [3.939, 9.919, -9.755], [1.967, 1.915, -8.349], [1.967, 9.85, -8.338], [5.897, 1.91, -8.347], [5.898, 9.856, -8.332], [1.968, 5.891, -8.17], [5.898, 5.89, -8.218], [5.896, -0.006, -6.94], [5.896, 3.885, -6.975], [5.896, 7.888, -6.962], [1.965, 11.785, -6.946], [1.965, 3.878, -6.958], [1.966, 7.896, -6.946], [0.0, 0.0, -5.61], [0.0, 3.931, -5.61], [0.0, 7.862, -5.61], [3.93, 11.792, -5.61], [3.93, 3.931, -5.61], [3.93, 7.862, -5.61], [0.0, 1.965, -4.171], [0.0, 5.896, -4.171], [0.0, 9.827, -4.171], [3.93, 1.965, -4.171], [3.93, 5.896, -4.171], [3.93, 9.827, -4.171], [5.896, 1.965, -2.731], [5.896, 5.896, -2.731], [5.896, 9.827, -2.731], [1.965, 1.965, -2.731], [1.965, 5.896, -2.731], [1.965, 9.827, -2.731], [5.896, 0.0, -1.39], [5.896, 3.931, -1.39], [5.896, 7.862, -1.39], [1.965, 11.792, -1.39], [1.965, 3.931, -1.39], [1.965, 7.862, -1.39], [0.0, 0.0, -0.048], [0.0, 3.931, -0.048], [0.0, 7.862, -0.048], [3.93, 11.792, -0.048], [3.93, 3.931, -0.048], [3.93, 7.862, -0.048], [0.0, 1.965, 1.39], [0.0, 5.896, 1.39], [0.0, 9.827, 1.39], [3.93, 1.965, 1.39], [3.93, 5.896, 1.39], [3.93, 9.827, 1.39], [5.896, 1.965, 2.83], [5.896, 5.896, 2.83], [5.896, 9.827, 2.83], [1.965, 1.965, 2.83], [1.965, 5.896, 2.83], [1.965, 9.827, 2.83], [5.896, 0.0, 4.172], [5.896, 3.931, 4.172], [5.896, 7.862, 4.172], [1.965, 11.792, 4.172], [1.965, 3.931, 4.172], [1.965, 7.862, 4.172], [0.0, 0.0, 5.513], [0.0, 3.931, 5.513], [0.0, 7.862, 5.513], [3.93, 11.792, 5.513], [3.93, 3.931, 5.513], [3.93, 7.862, 5.513], [-0.001, 1.966, 6.951], [-0.001, 5.898, 6.957], [-0.001, 9.826, 6.957], [3.929, 1.966, 6.951], [3.929, 5.898, 6.957], [3.929, 9.826, 6.957], [1.964, 1.967, 8.394], [5.894, 1.967, 8.394], [1.963, 5.899, 8.405], [1.964, 9.826, 8.405], [5.894, 5.899, 8.405], [5.894, 9.826, 8.405], [1.963, 3.929, 9.74], [5.893, 3.929, 9.74], [5.894, 11.797, 9.74], [1.963, 0.005, 9.739], [1.963, 7.863, 9.761], [5.893, 7.863, 9.761], [-0.003, 3.913, 11.089], [3.928, 0.023, 11.089], [3.928, 3.914, 11.09], [-0.002, 0.022, 11.09], [3.928, 7.862, 11.117], [-0.003, 7.864, 11.116], [3.926, 9.853, 12.536], [7.856, 5.876, 12.536], [3.926, 5.875, 12.54], [7.856, 9.853, 12.539], [3.925, 1.968, 12.548], [7.856, 1.968, 12.548], [1.962, 9.79, 14.044], [5.888, 9.79, 14.044], [5.892, 5.942, 14.044], [1.957, 5.942, 14.044], [5.89, 1.973, 14.069], [1.959, 1.973, 14.069], [5.888, 7.868, 15.693], [1.958, 7.868, 15.693], [5.888, 0.011, 15.751], [1.958, 0.011, 15.751], [5.888, 3.932, 15.75], [1.958, 3.933, 15.75], [7.854, 1.973, 15.815], [7.854, 9.862, 15.788], [3.923, 1.972, 15.816], [3.923, 5.873, 15.795], [3.923, 9.862, 15.792], [7.854, 5.873, 15.797], [7.853, 7.87, 17.661], [3.923, 7.87, 17.661], [7.853, 0.065, 17.733], [5.889, 9.76, 17.708], [1.957, 9.76, 17.708], [1.958, 5.977, 17.709], [5.888, 5.977, 17.709], [3.923, 0.063, 17.732], [7.853, 3.879, 17.734], [3.923, 3.879, 17.734], [1.958, 1.971, 17.763], [5.889, 1.971, 17.763], [3.923, 1.97, 19.644], [7.853, 1.971, 19.644], [5.888, 7.869, 19.624], [1.958, 7.869, 19.624], [5.887, 0.029, 19.68], [1.958, 0.029, 19.68], [7.853, 5.929, 19.649], [3.923, 5.93, 19.65], [5.887, 3.912, 19.679], [1.958, 3.912, 19.679], [7.853, 9.811, 19.652], [3.923, 9.81, 19.652], [5.888, 9.801, 21.689], [1.957, 9.801, 21.689], [7.853, 3.918, 21.684], [3.922, 3.918, 21.686], [5.888, 5.934, 21.683], [1.957, 5.934, 21.683], [7.853, 0.025, 21.689], [3.922, 0.024, 21.688], [5.887, 1.972, 21.726], [1.958, 1.972, 21.726], [7.853, 7.867, 21.69], [3.922, 7.867, 21.692], [7.852, 1.975, 23.622], [3.922, 1.973, 23.624], [1.957, 7.861, 23.626], [5.888, 7.861, 23.626], [5.887, 0.054, 23.619], [1.957, 0.054, 23.619], [7.852, 5.972, 23.62], [3.922, 5.973, 23.622], [5.887, 3.891, 23.621], [1.957, 3.891, 23.621], [7.852, 9.761, 23.622], [3.922, 9.76, 23.623], [5.885, 1.974, 25.519], [1.959, 1.974, 25.519], [7.852, 7.865, 25.544], [3.922, 7.865, 25.549], [7.852, 0.02, 25.551], [3.922, 0.022, 25.555], [1.958, 5.934, 25.573], [5.886, 5.934, 25.573], [7.852, 3.927, 25.555], [3.922, 3.927, 25.559], [1.957, 9.798, 25.559], [5.887, 9.798, 25.559], [7.852, 9.796, 27.574], [3.922, 9.799, 27.576], [1.958, 3.926, 27.57], [5.886, 3.926, 27.57], [7.852, 5.935, 27.596], [3.922, 5.932, 27.606], [1.961, 0.022, 27.571], [5.883, 0.022, 27.571], [7.852, 1.966, 27.572], [3.922, 1.978, 27.589], [1.958, 7.863, 27.649], [5.886, 7.863, 27.649]]}}, {"contact_face": "(101)", "contact_strains_percent": [5.2, -4.7], "area_angstrom2": 77.2, "formula": "As20Ga46P25Pt71Ti8", "electron_barrier_eV": 1.18, "hole_barrier_eV": 0.63, "interface_energy_J_per_m2": 0.32, "rough_electron_barriers_at_the_semiconductors_upper_and_lower_faces_from_the_field_in_its_middle_eV": [0.87, 1.49], "k_mesh": [4, 4, 1], "largest_force_eV_per_angstrom": 0.096, "relaxation_settled": true, "thickest_mixed_layer_angstrom": 4.8, "contact_atoms": 79, "contact_atoms_over_3.6_angstrom_from_the_semiconductors": 42, "structure_from_the_learned_potential": {"lattice_angstrom": [[-7.861, 3.931, 0.0], [-3.93, -7.861, 0.0], [3.873, 1.02, 40.688]], "species": ["Ti", "Ti", "Pt", "Pt", "Pt", "Pt", "P", "Pt", "Pt", "Pt", "Pt", "P", "Pt", "Pt", "Ga", "Pt", "P", "Pt", "Pt", "Ga", "Ga", "P", "Pt", "Pt", "P", "Pt", "Ga", "Ga", "Ga", "Ga", "As", "As", "As", "As", "As", "Ga", "Ga", "Ga", "Ga", "Ga", "P", "P", "P", "P", "P", "Ga", "Ga", "Ga", "Ga", "Ga", "As", "As", "As", "As", "As", "Ga", "Ga", "Ga", "Ga", "Ga", "P", "P", "P", "P", "P", "Ga", "Ga", "Ga", "Ga", "Ga", "As", "As", "As", "As", "As", "Ga", "Ga", "Ga", "Ga", "Ga", "P", "P", "P", "P", "P", "Ga", "Ga", "Ga", "Ga", "Ga", "As", "As", "As", "As", "As", "Ga", "Ga", "Ga", "Ga", "Ga", "P", "P", "P", "P", "P", "Pt", "Ga", "Ga", "Ga", "Pt", "Ga", "Pt", "Pt", "Pt", "Pt", "Pt", "Pt", "Pt", "Pt", "Pt", "Ti", "Ti", "Pt", "Pt", "Pt", "Pt", "Pt", "Pt", "Pt", "Pt", "Pt", "Pt", "Pt", "Pt", "Ti", "Ti", "Pt", "Pt", "Pt", "Pt", "Pt", "Pt", "Pt", "Pt", "Pt", "Pt", "Pt", "Pt", "Pt", "Pt", "Pt", "Pt", "Ti", "Ti", "Pt", "Pt", "Pt", "Pt", "Pt", "Pt", "Pt", "Pt", "Pt", "Pt", "Pt", "Pt", "Pt", "Pt", "Pt", "Pt"], "cartesian_positions_angstrom": [[-9.212, -2.565, -16.739], [-3.438, -0.464, -16.725], [-5.933, 0.708, -16.581], [-8.696, 2.034, -16.503], [-6.636, -3.821, -16.49], [-3.865, -5.244, -16.444], [-4.508, -3.021, -16.116], [-10.25, -4.575, -15.456], [-1.34, 0.517, -15.307], [-3.855, 1.913, -15.268], [-7.312, -1.48, -15.252], [-7.556, 0.826, -14.909], [-3.318, -1.849, -14.568], [-9.7, -0.184, -14.556], [-10.925, -2.513, -14.204], [-4.457, -4.447, -13.643], [-6.163, -6.064, -13.544], [-7.161, -3.894, -13.484], [-4.778, 0.173, -13.365], [-5.579, -2.069, -13.312], [-8.557, -1.834, -12.955], [-6.669, 1.341, -12.891], [-9.866, -4.27, -12.784], [-1.972, -0.368, -12.695], [-1.888, -2.772, -12.523], [-7.996, 0.05, -11.394], [-3.697, -3.903, -11.31], [-7.846, 3.858, -11.21], [-8.058, -3.994, -11.095], [-3.799, -0.067, -11.087], [-3.874, -5.88, -9.841], [-7.868, -1.875, -9.816], [-7.849, 1.912, -9.712], [-3.997, -2.04, -9.712], [-3.916, 1.922, -9.691], [-5.827, -5.875, -8.338], [-9.815, -1.947, -8.333], [-1.964, -1.983, -8.31], [-5.949, -1.963, -8.295], [-5.912, 1.947, -8.272], [-9.822, -3.919, -6.962], [-1.97, -3.937, -6.946], [-5.901, -3.934, -6.955], [-5.897, -0.014, -6.934], [-1.957, 0.006, -6.974], [-7.861, -3.931, -5.61], [-7.861, 0.0, -5.61], [-3.93, -3.931, -5.61], [-3.93, 0.0, -5.61], [0.0, 0.0, -5.61], [-7.861, -1.965, -4.171], [-7.861, 1.965, -4.171], [-3.93, -1.965, -4.171], [-3.93, 1.965, -4.171], [-3.93, -5.896, -4.171], [-9.826, -1.965, -2.731], [-1.965, -1.965, -2.731], [-5.896, -1.965, -2.731], [-5.896, 1.965, -2.731], [-5.896, -5.896, -2.731], [-9.826, -3.931, -1.39], [-1.965, -3.931, -1.39], [-5.896, -3.931, -1.39], [-5.896, 0.0, -1.39], [-1.965, 0.0, -1.39], [-7.861, -3.931, -0.048], [-7.861, 0.0, -0.048], [-3.93, -3.931, -0.048], [-3.93, 0.0, -0.048], [0.0, 0.0, -0.048], [-7.861, -1.965, 1.39], [-7.861, 1.965, 1.39], [-3.93, -1.965, 1.39], [-3.93, 1.965, 1.39], [-3.93, -5.896, 1.39], [-9.826, -1.965, 2.83], [-1.965, -1.965, 2.83], [-5.896, -1.965, 2.83], [-5.896, 1.965, 2.83], [-5.896, -5.896, 2.83], [-9.826, -3.931, 4.172], [-1.965, -3.931, 4.172], [-5.896, -3.931, 4.172], [-5.896, 0.0, 4.172], [-1.965, 0.0, 4.172], [-7.861, -3.931, 5.513], [-7.861, 0.0, 5.513], [-3.93, -3.931, 5.513], [-3.93, 0.0, 5.513], [0.0, 0.0, 5.513], [-7.748, -1.977, 6.953], [-7.968, 1.95, 6.95], [-3.896, -1.946, 6.995], [-3.924, 1.969, 6.965], [-3.938, -5.898, 6.949], [-9.742, -1.976, 8.27], [-5.973, 1.958, 8.28], [-5.89, -5.833, 8.411], [-5.803, -1.968, 8.49], [-2.008, -2.031, 8.542], [-9.931, -3.921, 9.518], [-2.021, -4.093, 9.722], [-6.042, 0.098, 9.763], [-5.374, -3.847, 10.15], [-1.71, -0.596, 10.468], [-5.914, -6.109, 10.812], [-7.996, 0.091, 11.086], [-8.52, -4.591, 11.212], [-11.245, -3.123, 11.367], [-3.497, -4.472, 11.4], [-5.204, -1.412, 11.539], [-5.58, 1.12, 12.0], [-6.514, -3.532, 12.128], [-8.29, 2.343, 12.166], [-3.14, -0.316, 12.205], [-9.103, -1.961, 12.209], [-9.983, -4.366, 13.389], [-6.872, -1.026, 13.395], [-4.875, -6.917, 13.407], [-4.058, -2.546, 13.452], [-9.494, 0.26, 13.525], [-7.399, -5.746, 13.524], [-4.596, 0.02, 14.549], [-10.535, -1.906, 14.564], [-7.286, 1.363, 14.552], [-5.312, -4.555, 14.585], [-7.804, -3.297, 14.565], [-1.922, -1.314, 14.632], [-4.954, 2.432, 15.755], [-2.99, -3.458, 15.813], [-2.457, 1.184, 15.785], [-8.361, -0.776, 15.769], [-5.688, -2.14, 15.826], [-7.636, 3.76, 15.824], [-6.762, -4.285, 16.943], [-8.699, 1.6, 16.955], [-4.185, -5.578, 16.989], [-6.161, 0.319, 16.971], [-9.315, -3.016, 16.971], [-3.446, -1.039, 16.998], [-3.914, 1.423, 18.112], [-9.788, -0.562, 18.139], [-4.646, -3.155, 18.18], [-6.589, 2.734, 18.167], [-1.22, 0.051, 18.169], [-7.134, -1.908, 18.173], [-8.198, -4.041, 19.322], [-2.294, -2.081, 19.302], [-5.7, -5.291, 19.31], [-7.652, 0.602, 19.324], [-4.996, -0.75, 19.372], [-10.874, -2.726, 19.374], [-6.076, -2.916, 20.525], [-8.023, 2.98, 20.499], [-3.496, -4.191, 20.514], [-5.455, 1.699, 20.513], [-8.633, -1.633, 20.538], [-2.734, 0.337, 20.487], [-7.137, -5.064, 21.65], [-9.107, 0.842, 21.639], [-3.937, -1.779, 21.707], [-9.838, -3.756, 21.76], [-4.493, -6.417, 21.704], [-6.442, -0.544, 21.741], [-7.537, -2.672, 22.918], [-1.65, -0.669, 22.914], [-4.95, -3.917, 22.915], [-6.919, 1.944, 22.902], [-4.31, 0.627, 22.928], [-10.185, -1.331, 22.95]]}, "structure_relaxed_in_r2scan": {"lattice_angstrom": [[-7.861, 3.931, 0.0], [-3.93, -7.861, 0.0], [3.851, 0.974, 40.637]], "species": ["Ti", "Ti", "Pt", "Pt", "Pt", "Pt", "P", "Pt", "Pt", "Pt", "Pt", "P", "Pt", "Pt", "Ga", "Pt", "P", "Pt", "Pt", "Ga", "Ga", "P", "Pt", "Pt", "P", "Pt", "Ga", "Ga", "Ga", "Ga", "As", "As", "As", "As", "As", "Ga", "Ga", "Ga", "Ga", "Ga", "P", "P", "P", "P", "P", "Ga", "Ga", "Ga", "Ga", "Ga", "As", "As", "As", "As", "As", "Ga", "Ga", "Ga", "Ga", "Ga", "P", "P", "P", "P", "P", "Ga", "Ga", "Ga", "Ga", "Ga", "As", "As", "As", "As", "As", "Ga", "Ga", "Ga", "Ga", "Ga", "P", "P", "P", "P", "P", "Ga", "Ga", "Ga", "Ga", "Ga", "As", "As", "As", "As", "As", "Ga", "Ga", "Ga", "Ga", "Ga", "P", "P", "P", "P", "P", "Pt", "Ga", "Ga", "Ga", "Pt", "Ga", "Pt", "Pt", "Pt", "Pt", "Pt", "Pt", "Pt", "Pt", "Pt", "Ti", "Ti", "Pt", "Pt", "Pt", "Pt", "Pt", "Pt", "Pt", "Pt", "Pt", "Pt", "Pt", "Pt", "Ti", "Ti", "Pt", "Pt", "Pt", "Pt", "Pt", "Pt", "Pt", "Pt", "Pt", "Pt", "Pt", "Pt", "Pt", "Pt", "Pt", "Pt", "Ti", "Ti", "Pt", "Pt", "Pt", "Pt", "Pt", "Pt", "Pt", "Pt", "Pt", "Pt", "Pt", "Pt", "Pt", "Pt", "Pt", "Pt"], "cartesian_positions_angstrom": [[-9.189, -2.558, -16.737], [-3.416, -0.427, -16.688], [-5.928, 0.733, -16.587], [-8.713, 2.062, -16.495], [-6.637, -3.791, -16.508], [-3.852, -5.2, -16.487], [-4.505, -3.0, -16.125], [-10.25, -4.603, -15.467], [-1.288, 0.59, -15.325], [-3.864, 1.938, -15.242], [-7.3, -1.449, -15.265], [-7.572, 0.834, -14.912], [-3.328, -1.886, -14.547], [-9.709, -0.212, -14.524], [-10.835, -2.543, -14.228], [-4.474, -4.518, -13.663], [-6.179, -6.096, -13.541], [-7.16, -3.913, -13.39], [-4.834, 0.16, -13.373], [-5.562, -2.112, -13.346], [-8.477, -1.803, -12.946], [-6.709, 1.31, -12.85], [-9.872, -4.364, -12.768], [-1.987, -0.383, -12.696], [-1.895, -2.78, -12.487], [-8.008, 0.066, -11.35], [-3.713, -3.91, -11.326], [-7.854, 3.846, -11.198], [-8.102, -3.97, -11.057], [-3.816, -0.057, -11.1], [-3.875, -5.875, -9.843], [-7.871, -1.873, -9.786], [-7.843, 1.926, -9.673], [-4.006, -2.036, -9.724], [-3.921, 1.919, -9.687], [-5.831, -5.878, -8.33], [-9.822, -1.941, -8.315], [-1.972, -1.985, -8.303], [-5.947, -1.962, -8.28], [-5.905, 1.956, -8.252], [-9.819, -3.912, -6.952], [-1.975, -3.931, -6.94], [-5.901, -3.935, -6.952], [-5.893, -0.01, -6.927], [-1.961, 0.007, -6.97], [-7.861, -3.931, -5.61], [-7.861, 0.0, -5.61], [-3.93, -3.931, -5.61], [-3.93, 0.0, -5.61], [0.0, 0.0, -5.61], [-7.861, -1.965, -4.171], [-7.861, 1.965, -4.171], [-3.93, -1.965, -4.171], [-3.93, 1.965, -4.171], [-3.93, -5.896, -4.171], [-9.826, -1.965, -2.731], [-1.965, -1.965, -2.731], [-5.896, -1.965, -2.731], [-5.896, 1.965, -2.731], [-5.896, -5.896, -2.731], [-9.826, -3.931, -1.39], [-1.965, -3.931, -1.39], [-5.896, -3.931, -1.39], [-5.896, 0.0, -1.39], [-1.965, 0.0, -1.39], [-7.861, -3.931, -0.048], [-7.861, 0.0, -0.048], [-3.93, -3.931, -0.048], [-3.93, 0.0, -0.048], [0.0, 0.0, -0.048], [-7.861, -1.965, 1.39], [-7.861, 1.965, 1.39], [-3.93, -1.965, 1.39], [-3.93, 1.965, 1.39], [-3.93, -5.896, 1.39], [-9.826, -1.965, 2.83], [-1.965, -1.965, 2.83], [-5.896, -1.965, 2.83], [-5.896, 1.965, 2.83], [-5.896, -5.896, 2.83], [-9.826, -3.931, 4.172], [-1.965, -3.931, 4.172], [-5.896, -3.931, 4.172], [-5.896, 0.0, 4.172], [-1.965, 0.0, 4.172], [-7.861, -3.931, 5.513], [-7.861, 0.0, 5.513], [-3.93, -3.931, 5.513], [-3.93, 0.0, 5.513], [0.0, 0.0, 5.513], [-7.754, -1.981, 6.941], [-7.961, 1.954, 6.956], [-3.901, -1.942, 6.998], [-3.934, 1.968, 6.97], [-3.951, -5.896, 6.955], [-9.751, -1.978, 8.254], [-5.974, 1.958, 8.304], [-5.909, -5.831, 8.428], [-5.82, -1.977, 8.492], [-2.004, -2.005, 8.542], [-9.924, -3.908, 9.521], [-1.967, -4.072, 9.673], [-6.041, 0.084, 9.774], [-5.361, -3.839, 10.182], [-1.721, -0.594, 10.519], [-5.908, -6.103, 10.838], [-7.993, 0.104, 11.12], [-8.524, -4.57, 11.243], [-11.228, -3.087, 11.389], [-3.434, -4.43, 11.357], [-5.182, -1.393, 11.56], [-5.571, 1.129, 12.041], [-6.498, -3.527, 12.148], [-8.249, 2.371, 12.161], [-3.133, -0.277, 12.26], [-9.085, -1.947, 12.253], [-9.979, -4.338, 13.408], [-6.838, -1.028, 13.433], [-4.857, -6.911, 13.446], [-4.048, -2.527, 13.478], [-9.507, 0.284, 13.555], [-7.399, -5.731, 13.566], [-4.593, 0.042, 14.567], [-10.533, -1.89, 14.571], [-7.295, 1.372, 14.543], [-5.303, -4.544, 14.592], [-7.791, -3.297, 14.582], [-1.904, -1.311, 14.651], [-4.966, 2.445, 15.76], [-2.988, -3.443, 15.834], [-2.443, 1.19, 15.789], [-8.352, -0.77, 15.758], [-5.693, -2.138, 15.837], [-7.619, 3.751, 15.836], [-6.764, -4.292, 16.948], [-8.694, 1.599, 16.956], [-4.179, -5.577, 16.974], [-6.166, 0.325, 16.961], [-9.3, -3.018, 16.962], [-3.445, -1.031, 16.995], [-3.915, 1.43, 18.096], [-9.784, -0.572, 18.132], [-4.658, -3.155, 18.172], [-6.579, 2.721, 18.169], [-1.215, 0.044, 18.158], [-7.142, -1.913, 18.169], [-8.204, -4.043, 19.319], [-2.295, -2.09, 19.278], [-5.699, -5.302, 19.284], [-7.652, 0.596, 19.312], [-5.01, -0.751, 19.348], [-10.873, -2.745, 19.365], [-6.076, -2.928, 20.493], [-8.026, 2.972, 20.475], [-3.51, -4.215, 20.48], [-5.462, 1.686, 20.498], [-8.639, -1.652, 20.522], [-2.744, 0.323, 20.451], [-7.131, -5.072, 21.618], [-9.128, 0.816, 21.593], [-3.945, -1.804, 21.669], [-9.85, -3.764, 21.749], [-4.508, -6.45, 21.678], [-6.45, -0.569, 21.706], [-7.539, -2.692, 22.89], [-1.673, -0.692, 22.88], [-4.953, -3.942, 22.872], [-6.937, 1.923, 22.84], [-4.324, 0.606, 22.887], [-10.23, -1.344, 22.931]]}}], "notes_on_the_results": {"notes": ["in 1 of its 2 cells the two crystals have mixed, so the interface isn't abrupt: the barrier there is that of the mixed layer found, and not of the contact's own crystal and face, and the interface energy includes the heat of that reaction, as far as this thin cell and short search let it go", "the search could add or remove atoms at the chemical potentials given, as if from a reservoir, and the interface energy includes what that gained; had the two crystals been their only source, with pure elements left over or the alloy's proportions shifted, the same cells would give 0.67 J/m², or less if those elements reacted in turn", "along (001) this ordered alloy is a stack of pure planes, and the search tried only three of each face's four endings, so which parent compound's layer meets the contact, and a surplus of up to a plane, may come from that limit or from only a slight preference"]}, "run_times": ["structure search with the learned potential PET-MAD, 5 runs (135 to 224 atoms): 736 to 1,663 s each on 16 vCPUs (AMD EPYC).", "r²SCAN relaxation in our DFT code (224 atoms): 392 s on 60 vCPUs (Intel Xeon).", "r²SCAN single point in our DFT code (224 atoms): 525 s on 60 vCPUs (AMD EPYC).", "r²SCAN relaxation in our DFT code (170 atoms): 209 s on 16 vCPUs (AMD EPYC).", "r²SCAN single point in our DFT code (170 atoms): 363 s on 60 vCPUs (Intel Xeon)."]}